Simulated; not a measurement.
{"material": "amorphous Si₇₁B₂₄P₅ oxide", "nominal_atomic_percent": {"B": 8.26, "O": 65.58, "P": 1.72, "Si": 24.44}, "how_its_cells_were_made": "The learned potential PET-MAD-S 1.6 cooled 6 melts of about 100 atoms (starting temperature 4300 to 4500 K) at 120 K/ps, with its pressure corrected to DFT's, to 45% of their starting temperature, and then to 300 K in a few ps. VASP, in r²SCAN+rVV10 without spin, then relaxed each glass's atoms and volume at 0 K. Springs kept the hot anions from pairing. So fast a quench leaves more disorder than a real glass has, and the composition may really crystallise or unmix.", "cell": "Number 2 of 6. One cell's values scatter about the glass's.", "atoms_in_the_cell": {"B": 8, "O": 65, "P": 2, "Si": 24}, "structure": {"method": "A learned potential's quench, last relaxed in r²SCAN+rVV10 by our DFT code.", "cubic_cell_side_angstrom": 11.205, "positions_angstrom": {"B": [[3.29, 3.27, 1.09], [0.09, 1.25, 10.35], [1.64, 1.47, 1.0], [8.37, 5.49, 1.68], [3.44, 5.95, 5.14], [5.16, 2.78, 2.64], [10.39, 3.47, 10.2], [3.34, 9.0, 11.08]], "O": [[6.42, 3.14, 2.93], [1.25, 1.64, 10.9], [6.83, 8.18, 4.04], [5.29, 2.5, 5.66], [9.06, 10.06, 9.15], [10.28, 3.66, 6.86], [5.01, 7.16, 2.46], [4.67, 1.63, 3.19], [7.69, 3.52, 5.16], [7.39, 1.23, 6.51], [9.92, 0.06, 2.09], [3.96, 7.11, 5.69], [5.51, 11.18, 5.15], [7.92, 0.23, 0.08], [0.53, 0.92, 4.1], [8.72, 9.26, 0.42], [6.62, 9.49, 9.71], [10.93, 3.8, 0.19], [0.31, 7.1, 3.76], [7.65, 4.69, 0.65], [6.8, 9.89, 7.12], [4.03, 1.52, 10.01], [1.24, 0.34, 1.65], [0.91, 1.24, 6.75], [4.8, 10.88, 8.39], [7.56, 6.68, 1.98], [6.77, 3.62, 7.59], [8.44, 5.64, 7.49], [8.08, 10.32, 5.0], [11.19, 8.32, 1.38], [6.36, 5.54, 4.05], [2.06, 8.58, 10.93], [9.36, 8.6, 3.38], [3.45, 6.08, 8.04], [10.93, 8.58, 9.96], [4.86, 8.31, 8.03], [7.51, 10.28, 2.52], [3.05, 1.23, 5.09], [6.78, 5.57, 9.47], [3.97, 3.57, 8.39], [2.69, 5.98, 4.01], [5.94, 6.11, 7.06], [2.41, 2.38, 1.64], [11.19, 10.13, 7.99], [11.06, 5.86, 7.34], [1.75, 10.36, 6.01], [2.24, 11.15, 8.69], [2.95, 6.32, 1.26], [0.47, 9.71, 3.41], [3.63, 4.76, 5.84], [5.28, 5.95, 0.28], [0.77, 5.02, 2.25], [9.82, 4.41, 9.39], [0.62, 4.74, 4.9], [10.4, 2.12, 9.83], [5.69, 3.51, 10.46], [0.57, 6.29, 11.04], [1.69, 4.04, 7.3], [4.36, 8.23, 0.36], [3.15, 3.72, 11.0], [8.57, 4.66, 2.88], [4.42, 3.57, 1.79], [9.65, 5.93, 1.21], [3.68, 10.27, 10.71], [11.05, 11.06, 10.33]], "P": [[4.31, 6.83, 1.11], [10.57, 9.94, 9.38]], "Si": [[6.95, 5.21, 7.92], [7.95, 10.04, 10.4], [6.41, 4.91, 10.9], [0.65, 7.87, 0.0], [7.95, 9.3, 3.76], [9.81, 4.91, 7.85], [3.67, 0.08, 9.46], [11.06, 5.26, 0.92], [1.57, 0.69, 5.32], [1.12, 5.7, 3.68], [0.2, 11.18, 2.81], [4.64, 1.31, 4.77], [6.93, 10.98, 5.93], [5.78, 9.6, 8.31], [8.59, 10.63, 1.39], [4.22, 3.12, 9.93], [1.28, 11.0, 7.43], [0.4, 4.55, 6.47], [4.57, 6.95, 7.21], [7.3, 4.22, 3.75], [6.8, 2.72, 6.24], [3.19, 4.58, 7.41], [10.91, 8.35, 2.98], [6.48, 6.87, 3.13]]}}, "density": {"method": "The volume that VASP's r²SCAN+rVV10 gave after the learned potential's quench.", "known_error": "It was 4% from the measured density (root mean square) in 45 oxide glasses and dense films.", "g_per_cm3": 2.2}, "thermal_conductivity": {"method": "Calculated by the harmonic theory of Allen and Feldman, in r²SCAN+rVV10 without spin, by our plane-wave PAW DFT code. That relaxed the cell's atoms again at its volume, to 0.003 eV/Å, and found its force constants by perturbation theory, at 500 eV and Γ. They were interpolated to 4×4×4 wavevectors, with the long-ranged forces of the Born charges. A mode's diffusivity sums its couplings to the others by the heat flux, and we gave that sum's delta function a Gaussian's standard deviation of 1.7 meV, which is four spacings of the lower half of the modes. The modes have Bose–Einstein statistics, and the structure is frozen at every temperature. Anharmonicity, the long free paths of sound waves, any electrons' heat and a film's interfaces are left out.", "known_error": "It usually reads low, and it failed its check on films. For about 55 bulk oxide glasses at room temperature, it gave a median 0.8 of the measured value, and 0.65 to 1.1 for eight in ten. About a quarter of those were measured as diffusivities, which we multiplied by our own heat capacities. For 19 oxide and nitride films the median was 0.8 too, but that range was 0.5 to 1.6, and it predicted the changes between one laboratory's films no better than assuming none. In–Zn and In–Ga–Zn oxides read 0.45 to 0.75, and no oxide of Hf or Zr could be checked. Other temperatures are nearly unchecked, and the cold values can be much lower still, as Si₃N₄'s was at 100 K.", "at_300_k_w_per_m_k": 0.861, "along_x_y_and_z_at_300_k_w_per_m_k": [0.878, 0.779, 0.926], "by_temperature_w_per_m_k": {"100 K": 0.435, "150 K": 0.596, "200 K": 0.711, "250 K": 0.796, "300 K": 0.861, "400 K": 0.951, "500 K": 1.01, "600 K": 1.05}}, "dielectric_response": {"method": "Perturbation theory in r²SCAN+rVV10 by our DFT code, on a shifted 2×2×2 mesh, with the ions' part from the harmonic modes at Γ. One soft mode can dominate that part in a cell.", "known_error": "These weren't themselves checked against measurements. In 356 oxide cells both constants were a median 2% above those of a method in VASP, whose static constant erred by about 25% against measured oxides. That one was 1.6 to 1.8 times too high for five of nine films with much La or Zr, and only 0.4 to 0.6 of the four highest measured constants, those of Nb₂O₅, SrTa₂O₆, LaLuO₃ and a bismuth borate.", "electronic_dielectric_constant": 2.17, "static_dielectric_constant": 3.75, "mean_born_charges_e": {"B": 2.27, "O": -1.55, "P": 3.58, "Si": 3.15}}, "run_times": ["r²SCAN+rVV10 relaxation, perturbation theory with a field and Allen–Feldman sums in our DFT code (99 atoms): 447 s on 16 vCPUs (AMD EPYC)."]}